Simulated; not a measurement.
{"formula": "LuInO3", "space_group": "P6_3cm", "property": "refractive index and optical absorption", "method": {"name": "r²SCAN by independent particles, moved to HSE06's gap, without excitons, local fields, phonons or spin–orbit coupling", "program": "dft", "known_error": "In our tests on 54 crystals with direct gaps over 1.2 eV, it missed the refractive index measured below the gap by 3% on average, while Abbe numbers were about a quarter too high, and absorption near the edge was often only half the measured."}, "notes": ["r²SCAN puts lutetium's filled 4f level too high, so it may form the valence top here or mix into it, where a real crystal's doesn't.", "The onsets share the error of HSE06's gap. In our tests on 31 oxides and halides of Zn, Cd, Ga, In, Ge, Sn or Sb, HSE06's gap was nearly always narrower than the measured one, by 0.55 eV on average.", "The remaining notes are on the crystal's structure and ground state.", "The gap of an oxide of Zn, Cd, In or tetravalent Sn in r²SCAN is often half the real one."], "caution": "Some of these results are doubtful; see the notes after them.", "structure": {"cell": {"a": 6.202, "c": 12.189}, "sites": [["Lu", "2a", 0, 0, 0], ["Lu", "4b", "1/3", "2/3", 0.0359], ["In", "6c", 0.3333, 0, 0.2699], ["O", "2a", 0, 0, 0.3065], ["O", "4b", "1/3", "2/3", 0.2372], ["O", "6c", 0.3027, 0, 0.0972], ["O", "6c", 0.367, 0, 0.4402]], "relaxed_in": "r²SCAN", "starting_structure": "a calculated one from the Alexandria database"}, "values": {"refractive_index_at_long_wavelengths": 1.97, "electronic_permittivity": 3.87, "refractive_index_at_589_nm": 2.01, "refractive_index_at_589_nm_by_polarisation": {"across c": 2.0, "along c": 2.04}, "birefringence_at_long_wavelengths": 0.027, "birefringence_at_589_nm": 0.032, "abbe_number": 28, "onset_of_direct_absorption_at_1_per_μm_eV": 3.62, "onset_above_band_gap_eV": 0.28, "onset_of_direct_absorption_at_10_per_μm_eV": 4.45, "direct_absorption_at_589_nm_per_μm": 0, "efficiency_of_an_ideal_solar_cell_0.5_μm_thick_by_direct_absorption_percent": 0.8}, "ground_state": {"method": "r²SCAN", "program": "dft", "energy_above_hull_meV_per_atom": 33, "magnetic_order": "none"}, "notes_on_the_results": {"notes": ["Every transition is moved up by 1.18 eV, which makes the least direct gap 3.54 eV, as in HSE06. The band gap in HSE06 is 3.34 eV, and without phonons nothing is absorbed between the two.", "The transition across r²SCAN's least direct gap, at Γ, is forbidden or nearly so: its Kane energy 2|p|²/m is under 0.01 eV. The first transition at that point whose mean Kane energy is 1 eV or more lies 0.05 eV higher.", "Some polarisation reaches 1 per μm at 3.60 eV, and at 3.92 eV all of them do, a spread of 0.31 eV. By axis, it is first reached at 3.60 eV across c and 3.92 eV along c.", "Up to 11 eV, the mean ε₂, smoothed, has peaks of 2.0 at 5.3 eV, 4.1 at 9.0 eV and 4.5 at 10.6 eV.", "Spin–orbit coupling, which is left out, narrows the band gap by 0.08 eV, and may move the onsets by as much.", "The remaining notes are on the crystal's structure and ground state.", "Learned potentials relaxed some other structures of this formula and put them higher, and DFT didn't calculate them, so one may still be lower."]}, "run_times": {"this_property": ["HSE06 single point with band energies (30 atoms, 32 k-points, bands at 3 k-points): 81 s on 16 vCPUs (AMD EPYC).", "r²SCAN single point with independent-particle optics, 2 runs (30 atoms, 75 k-points): 64 s (1 k-point for the optics, 73 empty bands) and 22 min (118 empty bands) on 4 vCPUs (AMD EPYC).", "Together these used 1.9 vCPU-hours."]}}